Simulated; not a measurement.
{"formula": "Li8NpS6", "space_group": "R-3", "property": "relaxed structure and formation energy", "method": {"name": "r²SCAN", "program": "dft", "known_error": "On compounds of Pa to Cm in our tests, with or without rVV10, it missed over 50 measured formation enthalpies by 0.07 to 0.08 eV per atom and 147 volumes by 2.2% on average."}, "notes": ["The values with spin–orbit coupling rest on a further run, with no atom moved and the spins started along c. All the others leave it out. With Pa to Cm we haven't tested the coupling's effect on the formation energy against measurement, and it can differ much between functionals and between programs.", "The hull is built from a list of measured and predicted phases of these elements, in the same method. Most of those were relaxed by a learned potential and then loosely by DFT, which in a few left the potential's cell as it was.", "In our tests the cohesive energies of Th to Cm missed by up to 1 eV per atom.", "A label such as Li1 counts that element's sites, in the structure's order.", "The formation energy is relative to bcc Li, α-Np and orthorhombic S₈.", "Our list of phases has no other structure of this formula, so none was compared.", "A partly filled 5f shell has several states in r²SCAN, and a calculation can end in one that is up to 0.1 eV per atom above the lowest, with another gap and another ranking of the magnetic orders.", "The moments on neptunium are the spins alone, without the orbital moment, which opposes the spin and is usually as large or larger. The real moments on neptunium, and their order, may be quite different, or they may vanish.", "Neptunium has no stable isotope, so this crystal is radioactive.", "r²SCAN can choose the wrong magnetic order, or give one to a crystal that really has none."], "caution": "Some of these results are doubtful; see the notes after them.", "structure": {"cell": {"a": 6.837, "c": 19.242}, "sites": [["Li", "6c", 0, 0, 0.3384], ["Li", "18f", 0.0095, 0.3536, 0.877], ["Np", "3a", 0, 0, 0], ["S", "18f", 0.008, 0.3477, 0.748]], "relaxed_in": "r²SCAN", "before_relaxation": {"source": "a guess, made by putting other elements into a known structure and scaling its cell", "space_group": "R-3", "cell": {"a": 7.049, "c": 20.189}, "sites": [["Li", "6c", 0, 0, 0.3461], ["Li", "18f", 0.0167, 0.3697, 0.8759], ["Np", "3a", 0, 0, 0], ["S", "18f", 0.0053, 0.3485, 0.7514]]}}, "values": {"formation_energy_eV_per_atom": -1.594, "energy_above_hull_meV_per_atom": 0, "cohesive_energy_eV_per_atom": 3.91, "band_gap_eV": 1.52, "gap_is_direct": false, "least_direct_gap_eV": 1.59, "density_g_per_cm3": 3.1, "volume_Å3_per_atom": 17.31, "magnetic_order": "ferromagnetic", "kind_of_order_is_decided_in_this_method": false, "net_moment_μB_per_formula_unit": 3.0, "formation_energy_with_spin_orbit_eV_per_atom": -1.593, "band_gap_with_spin_orbit_eV": 1.45, "dimensions_of_bonding": 3, "is_polar": false, "nearest_neighbours_Å": {"Li–S": 2.39, "Np–S": 2.7}, "neighbours": {"Li1": "6 S (3 at 2.72 and 3 at 2.88 Å) [LiS₆ octahedron, angles 86 to 94°]", "Li2": "4 S at 2.39 to 2.48 Å [LiS₄ tetrahedron, angles 103 to 116°]", "Np": "6 S at 2.70 Å [NpS₆ octahedron]", "S": "6 Li at 2.39 to 2.88 Å and 1 Np at 2.70 Å"}, "shortest_distances_of_other_pairs_Å": {"Li–Li": 2.83, "Li–Np": 3.36}, "lowest_mixture_of_other_formulas": [{"formula": "Li2S", "space_group": "Fm-3m", "share_of_atoms": 0.6, "formation_energy_eV_per_atom": -1.511, "structure_is_from": "the Materials Project"}, {"formula": "Li2NpS3", "space_group": "Cmmm", "share_of_atoms": 0.4, "formation_energy_eV_per_atom": -1.715, "structure_is_from": "our own calculations"}], "energy_above_that_mixture_meV_per_atom": -2}, "notes_on_the_results": {"notes": ["DFT reaches this structure both by itself and after a learned potential has taken the relaxation's first steps. No distortion of lower symmetry was looked for, except any that an order of spins or orbitals brings, so the crystal may be unstable against one.", "Another state ties with parallel spins, which are shown by convention.", "The lowest orders that were compared lie within 1 meV per magnetic atom of each other, so in this method the crystal would order only below about 10 K, if at all, unless other pairs of spins couple more strongly.", "Through its 6 S, Li1 shares edges with 9 Li and 3 Np, and corners with 12 Li (Li–S–Li 122 to 165°). Through its 4 S, Li2 shares edges with 5 Li and 1 Np, and corners with 10 Li (Li–S–Li 103 to 165°) and 2 Np. Through its 6 S, Np shares edges with 12 Li, and corners with 12 Li.", "The magnetic order is undecided, since the lowest states are too close to rank with confidence.", "The gap depends on the order: in r²SCAN and on the same k-points, another state, with opposed spins and no net moment, has a gap that is 0.10 eV wider.", "The band gap is indirect, from the zone-boundary point k = (0, 0.5, 1) to the zone-boundary point k = (0, 0, 1.5). Both edges of the gap belong to the majority spin. The least direct gap within one spin lies at the zone-boundary point k = (0, 0.5, 1). r²SCAN puts the filled 5f levels of neptunium too high and the empty ones too low, so the real gap may be much wider than r²SCAN's. Here k is in the reciprocal axes of the conventional cell."]}, "run_times": {"relaxation_and_ground_state": ["The learned potential PET-OMat, first guess at the structure, which DFT may not use (15 atoms): 11 s on 4 vCPUs (Intel Xeon).", "r²SCAN single point, 5 runs (15 atoms): from 8 s (50 k-points, light settings) to 2.5 min (50 k-points, spin-polarised) on 4 vCPUs (Intel Xeon), summing to 7.2 min.", "r²SCAN single point, 6 runs (spin-polarised): from 16 s (30 atoms, 32 k-points, light settings) to 67 s (15 atoms, 200 k-points) on 16 vCPUs, summing to 3.9 min.", "r²SCAN relaxation, 2 runs (15 atoms, spin-polarised): 28 s (50 k-points, 6 steps) and 31 s (25 k-points, 8 steps) on 16 vCPUs (AMD EPYC).", "r²SCAN single point with band energies, 2 runs (15 atoms, 200 k-points, spin-polarised): 41 s (bands at 10 k-points) and 42 s (bands at 42 k-points) on 16 vCPUs (AMD EPYC).", "r²SCAN single point with band energies (15 atoms, 25 k-points, bands at 16 k-points, spin-polarised): 92 s on 4 vCPUs (Intel Xeon).", "r²SCAN+SOC single point with band energies (15 atoms, 25 k-points, bands at 16 k-points): 15 s on 16 vCPUs (AMD EPYC).", "Together these used 2.3 vCPU-hours."]}}